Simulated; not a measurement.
{"formula": "K2S2O7", "space_group": "C2/c", "property": "band gap", "method": {"name": "HSE06, without phonons or spin–orbit coupling, but for the values that name the coupling", "program": "dft"}, "notes": ["HSE06's band edges were sought on its k-mesh, at points where the ground state's bands lie at or near their edges, and where its own levels pointed to a narrower gap. So a place that symmetry doesn't fix is usually taken from those bands, and is only rough.", "Coordinates of k are in the reciprocal axes of the conventional cell."], "values": {"band_gap_eV": 7.5, "gap_type": "indirect", "valence_top_at": "near k = (0.37, 0.44, 0.23)", "conduction_bottom_at": "Γ", "least_direct_gap_eV": 7.54, "least_direct_gap_at": "Γ", "band_gap_with_spin_orbit_eV": 7.5}, "structure": {"cell": {"a": 12.314, "b": 7.306, "c": 7.285, "beta": 93.42}, "sites": [["K", "8f", 0.147, 0.148, 0.3564], ["S", "8f", 0.1026, 0.3189, 0.8604], ["O", "4e", 0, 0.5757, 0.25], ["O", "8f", 0.057, 0.2113, 0.0046], ["O", "8f", 0.1523, 0.2054, 0.7246], ["O", "8f", 0.1682, 0.473, 0.9229]], "relaxed_in": "r²SCAN", "starting_structure": "a measured one from the Crystallography Open Database"}, "ground_state": {"method": "r²SCAN", "program": "dft", "energy_above_hull_meV_per_atom": 0, "band_gap_eV": 6.28, "magnetic_order": "none"}, "notes_on_the_results": {"notes": ["Spin–orbit coupling doesn't change the gap in r²SCAN on this structure, and so is taken not to change HSE06's."], "on_the_method": {"known_error": "In our tests on 19 crystals other than halides to which it gave over 6 eV, HSE06 missed the measured gap, mostly an edge of absorption, by 0.65 eV on average, and was usually too narrow."}}, "run_times": {"this_property": ["HSE06 single point with band energies (22 atoms, 18 k-points, bands at 5 k-points): 20 s on 16 vCPUs (AMD EPYC).", "r²SCAN+SOC single point with band energies (22 atoms, 36 k-points, with a search for the band edges over many further k-points): 20 s on 16 vCPUs (AMD EPYC).", "Together these used 11 vCPU-minutes.", "Of these, the runs added for a study of the band edges with spin–orbit coupling (methods run: r²SCAN+SOC) used 5.3 vCPU-minutes.", "A calculation may also rest on runs that weren't added for it."]}}